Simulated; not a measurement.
{"formula": "Y4Mo2Ga3C3", "space_group": "C2/c", "property": "plasma frequency and Fermi velocity", "method": {"name": "r²SCAN", "program": "The DFT code and BoltzTraP2 26.3.1", "known_error": "In our tests on 28 metals, its plasma frequencies missed the measured ones by 13% in the median and were mostly too high, most of all in the magnets Fe and FeSn, at 1.7 and 2.6 times the measured."}, "notes": ["BoltzTraP2 interpolated the bands from 985 irreducible k-points. The sums over the Fermi surface are at 300 K, without spin–orbit coupling. The plasma frequency is Drude's, unscreened. All electrons are taken to have one mean free path λ, which isn't calculated. Correlations that make electrons heavier are left out."], "values": {"plasma_frequency_eV": 2.65, "rms_fermi_velocity_1e5_m_per_s": 3.27, "resistivity_times_mean_free_path_1e-16_ohm_m2": 24.5, "lowest_plasma_frequency_eV": 1.55, "highest_plasma_frequency_eV": 3.11, "resistivity_times_mean_free_path_along_best_axis_1e-16_ohm_m2": 18.5, "resistivity_times_mean_free_path_along_worst_axis_1e-16_ohm_m2": 58.1}, "structure": {"cell": {"a": 10.214, "b": 5.978, "c": 14.127, "beta": 105}, "sites": [["Y", "8f", 0.1202, 0.0712, 0.1046], ["Y", "8f", 0.2067, 0.0907, 0.3953], ["Mo", "8f", 0.0633, 0.412, 0.9293], ["Ga", "4e", 0, 0.827, 0.25], ["Ga", "8f", 0.1224, 0.4596, 0.2456], ["C", "4c", 0.25, 0.25, 0], ["C", "8f", 0.0744, 0.2754, 0.4999]], "relaxed_in": "r²SCAN", "starting_structure": "a calculated one from the Open Quantum Materials Database"}, "ground_state": {"method": "r²SCAN", "program": "dft", "energy_above_hull_meV_per_atom": 32, "magnetic_order": "none"}, "notes_on_the_results": {"notes": ["The plasma frequency is 3.11 eV at 6° from a, 2.99 along b and 1.55 at 6° from the normal to the ab plane, with a root mean square of 2.65. On their own k-mesh, these sums have 0.43 states per eV and atom at the Fermi level.", "The resistivity times λ is 18.5 × 10⁻¹⁶ Ω m² at 6° from a, 19.6 along b and 58.1 at 6° from the normal to the ab plane, with a harmonic mean of 24.5."]}, "run_times": {"this_property": ["r²SCAN single point with band energies, 7 runs (24 atoms, 120 k-points): from 23 s (bands at 57 k-points) to 3.2 min (bands at 320 k-points) on 16 vCPUs, summing to 12 min.", "BoltzTraP2, band interpolation and Boltzmann transport, 4 runs (24 atoms, 6 bands): from 3 s (392 irreducible k-points) to 5 s (985 irreducible k-points) on 4 vCPUs, summing to 16 s.", "Together these used 3.2 vCPU-hours."]}}